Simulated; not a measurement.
{"formula": "NH4CaBr3", "space_group": "P2_1", "property": "Bader charges", "method": {"name": "r²SCAN+rVV10, with Bader's analysis of the density", "program": "our DFT code", "known_error": "In our tests on over 100 crystals, our DFT code's and VASP's mean charges of an element differed by 0.01 e in the median, and by about 0.3 e at most, in perchlorates, where our DFT code's match a calculation with all the electrons."}, "notes": ["A Bader charge is not an oxidation state: in a salt it's usually smaller, and in an alloy it also counts how the atoms share the space.", "Our own script averages the atoms' charges, and gives any maximum of the density on a bond between two like atoms of a non-metal or metalloid to those atoms.", "The remaining notes are on the crystal's structure and ground state.", "The gap in r²SCAN+rVV10 is typically 20 to 30% too narrow, by our tests."], "structure": {"cell": {"a": 4.244, "b": 10.803, "c": 7.364, "beta": 106.41}, "sites": [["Ca", "2a", 0.0059, 0, 0.4958], ["N", "2a", 0.2457, 0.7571, 0.0035], ["H", "2a", 0.0367, 0.7851, 0.903], ["H", "2a", 0.1833, 0.7175, 0.1156], ["H", "2a", 0.374, 0.6951, 0.9456], ["H", "2a", 0.386, 0.8337, 0.0527], ["Br", "2a", 0.0731, 0.2489, 0.6291], ["Br", "2a", 0.3635, 0.4488, 0.2365], ["Br", "2a", 0.373, 0.0521, 0.224]], "relaxed_in": "r²SCAN+rVV10", "starting_structure": "a calculated one from the Alexandria database"}, "values": {"mean_charges_e": {"Ca": 1.57, "N": -1.15, "H": 0.48, "Br": -0.79}, "mean_basin_volumes_Å3": {"Ca": 13.7, "N": 15.1, "H": 3.1, "Br": 40.3}}, "ground_state": {"method": "r²SCAN+rVV10", "program": "our DFT code", "energy_above_hull_meV_per_atom": 0, "magnetic_order": "none"}, "run_times": {"this_property": ["Our DFT code, r²SCAN+rVV10 single point with Bader charges (18 atoms, 128 k-points): 15 s on 16 vCPUs (Intel Xeon)."]}}